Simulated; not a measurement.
{"formula": "La6Au2In", "space_group": "Immm", "property": "plasma frequency and Fermi velocity", "method": {"name": "r²SCAN", "program": "The DFT code and BoltzTraP2 26.3.1", "known_error": "In our tests on 28 metals, its plasma frequencies missed the measured ones by 13% in the median and were mostly too high, most of all in the magnets Fe and FeSn, at 1.7 and 2.6 times the measured."}, "notes": ["BoltzTraP2 interpolated the bands from 1166 irreducible k-points. The sums over the Fermi surface are at 300 K, without spin–orbit coupling. The plasma frequency is Drude's, unscreened. All electrons are taken to have one mean free path λ, which isn't calculated. Correlations that make electrons heavier are left out."], "structure": {"cell": {"a": 9.791, "b": 10.659, "c": 11.331}, "sites": [["La", "8l", 0, 0.3086, 0.2365], ["La", "8m", 0.1953, 0, 0.1685], ["La", "8n", 0.2882, 0.321, 0], ["Au", "4g", 0, 0.1663, 0], ["Au", "4i", 0, 0, 0.3705], ["In", "2b", 0, 0.5, 0.5], ["In", "2d", 0.5, 0, 0.5]], "relaxed_in": "r²SCAN", "starting_structure": "a calculated one from the Alexandria database"}, "values": {"plasma_frequency_eV": 1.89, "rms_fermi_velocity_1e5_m_per_s": 1.87, "resistivity_times_mean_free_path_1e-16_ohm_m2": 28.2, "lowest_plasma_frequency_eV": 1.74, "highest_plasma_frequency_eV": 2.14, "resistivity_times_mean_free_path_along_best_axis_1e-16_ohm_m2": 22.8, "resistivity_times_mean_free_path_along_worst_axis_1e-16_ohm_m2": 33.2}, "ground_state": {"method": "r²SCAN", "program": "dft", "energy_above_hull_meV_per_atom": 55, "magnetic_order": "none"}, "notes_on_the_results": {"notes": ["The plasma frequency is 2.14 eV along a, 1.78 along b and 1.74 along c, with a root mean square of 1.89. On their own k-mesh, these sums have 1.29 states per eV and atom at the Fermi level.", "The resistivity times λ is 22.8 × 10⁻¹⁶ Ω m² along a, 30.9 along b and 33.2 along c, with a harmonic mean of 28.2."]}, "run_times": {"this_property": ["r²SCAN single point with band energies, 9 runs (18 atoms, 96 k-points): from 17 s (bands at 27 k-points) to 3.1 min (bands at 320 k-points) on 16 vCPUs, summing to 16 min.", "BoltzTraP2, band interpolation and Boltzmann transport, 5 runs (18 atoms, 14 bands): from 2 s (64 irreducible k-points) to 11 s (1,166 irreducible k-points) on 4 vCPUs (AMD EPYC), summing to 24 s.", "Together these used 4.3 vCPU-hours."]}}